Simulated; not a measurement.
{"formula": "LiMn(SO4)(OH)", "space_group": "P2_1/c", "property": "orbital make-up of the electronic states", "method": {"name": "r²SCAN+U (U = 1.7 eV on Mn), with Löwdin's projections of the states", "program": "our DFT code", "known_error": "In our tests on eleven compounds of Cr to Ni, VASP's U, which acts on other orbitals than our DFT code's, gave the d states 1 to 9 points more of the valence edge, in one made the lowest empty state another band's, and moved the d states' centre up by up to 0.4 eV and the anion's p down by up to 0.6 in the five where those were compared, while another choice of orbitals often changes a share by 10 to 60% of itself."}, "notes": ["Our DFT code projects the states on free atoms' orbitals, made orthogonal by Löwdin's method, and our own script averages over energy, so counts and shares are approximate.", "A shell's centre is the mean energy of the middle 80% of its filled states, over all its element's atoms, and its marks are the means around their 10% and 90% points. Its count includes its share of the bonds, so a formally empty shell has one too.", "What a shell has below the lowest energy that is counted, as in the 2s bands of N, O and F, is left out, so its count can be short.", "Energies are from the valence-band top, and states are counted down to −12 eV. A shell may have gaps between its marks, so its centre is a mean and needn't be a level. Weight in a distant band can pull a mark far out, and the centre too.", "The U lowers the filled states of the shell that it acts on and raises the empty ones, so these figures depend on its size.", "The shares of the highest filled and the lowest empty state are means over any states that are degenerate with them. Those within 0.3 eV can differ, since a flatter band nearby can outweigh that state.", "The remaining notes are on the crystal's structure and ground state.", "In our tests on oxides of divalent Mn or Ni, the gap in r²SCAN with a U was mostly too narrow, by up to 1.8 eV.", "r²SCAN+U can choose the wrong magnetic order, or give one to a crystal that really has none."], "caution": "Some of these results are doubtful; see the notes after them.", "structure": {"cell": {"a": 9.669, "b": 5.541, "c": 7.576, "beta": 109.87}, "sites": [["Li", "4e", 0.078, 0.0644, 0.3154], ["Mn", "4e", 0.4392, 0.2327, 0.371], ["H", "4e", 0.3249, 0.5039, 0.0927], ["S", "4e", 0.2055, 0.5643, 0.5094], ["O", "4e", 0.0961, 0.0831, 0.8662], ["O", "4e", 0.1522, 0.6866, 0.0057], ["O", "4e", 0.2324, 0.0429, 0.1979], ["O", "4e", 0.3471, 0.5627, 0.4703], ["O", "4e", 0.4218, 0.0691, 0.6241]], "relaxed_in": "r²SCAN+U (U = 1.7 eV on Mn)", "starting_structure": "a measured one from the Crystallography Open Database"}, "values": {"filled_shells": {"Mn 3d": {"electrons_per_atom": 5.2, "centre_eV": -2.28, "lower_mark_eV": -4.8, "upper_mark_eV": -0.4}, "H 1s": {"electrons_per_atom": 0.3, "centre_eV": -6.85, "lower_mark_eV": -8.0, "upper_mark_eV": -5.5}, "S 3p": {"electrons_per_atom": 1.2, "centre_eV": -7.93, "lower_mark_eV": -8.4, "upper_mark_eV": -5.7}, "O 2p": {"electrons_per_atom": 5.0, "centre_eV": -4.53, "lower_mark_eV": -8.3, "upper_mark_eV": -2.1}}, "shares_within_0.3_eV_of_the_valence_band_top_percent": {"Mn 3d": 56, "O 2p": 40, "the rest": 4}, "shares_within_0.3_eV_of_the_conduction_band_bottom_percent": {"Mn 3d": 5, "H 1s": 5, "O 2p": 4, "the rest": 85}, "shares_of_the_highest_filled_state_percent": {"Mn 3d": 52, "O 2p": 44, "the rest": 4}, "shares_of_the_lowest_empty_state_percent": {"H 1s": 5, "O 2p": 2, "Mn 3d": 2, "the rest": 91}}, "ground_state": {"method": "r²SCAN+U", "program": "our DFT code", "energy_above_hull_meV_per_atom": 0, "magnetic_order": "antiferromagnetic"}, "notes_on_the_results": {"notes": ["The rest of the states lies in shells that aren't named, such as most elements' outer s, or in no orbital, as between the atoms. At the conduction-band bottom it is so large that the named shells are a poor description. Most metals' empty p shells aren't projected on, so their neighbours' counts and shares take in part of that weight."]}, "run_times": {"this_property": ["Our DFT code, r²SCAN+U single point with density of states (36 atoms, 60 k-points, 480-point k-mesh for the density of states, spin-polarised): 2.8 min on 16 vCPUs (AMD EPYC)."]}}